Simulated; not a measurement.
{"formula": "MnVI4", "space_group": "P2/m", "property": "band gap", "method": {"name": "HSE06, without phonons or spin–orbit coupling, but for the values that name the coupling", "program": "dft", "known_error": "In our tests on 44 magnetic insulators of 3d metals, HSE06 missed the measured gap, mostly an edge of absorption, by 0.7 eV on average, and was usually too wide."}, "notes": ["Whether the gap is direct is judged in the zone of the magnetic cell, which is twice as large as the crystal's primitive cell and folds its bands.", "Excitations within a partly filled d shell can absorb light far below this gap.", "That is with the moments along c, and is only an estimate, since a magnet's band edges may be other states in the two methods.", "The remaining notes are on the crystal's structure and ground state.", "r²SCAN+U+rVV10 can choose the wrong magnetic order, or give one to a crystal that really has none."], "caution": "The crystal's structure or ground state is in some doubt; see the notes after the results.", "values": {"band_gap_eV": 3.38, "gap_type": "indirect, but nearly direct", "least_direct_gap_eV": 3.39, "band_gap_with_spin_orbit_eV": 3.33, "sizes_of_the_largest_moments_within_atomic_spheres_μB": {"Mn": 4.62, "V": 2.7}}, "structure": {"cell": {"a": 7.118, "b": 4.121, "c": 6.8, "beta": 89.97}, "sites": [["Mn", "1a", 0, 0, 0], ["V", "1e", 0.5, 0.5, 0], ["I", "2m", 0.3376, 0, 0.2393], ["I", "2n", 0.1709, 0.5, 0.7562]], "relaxed_in": "r²SCAN+U+rVV10 (U = 1.7 eV on Mn and 1 eV on V)", "starting_structure": "a calculated one from the Alexandria database"}, "ground_state": {"method": "r²SCAN+U+rVV10", "program": "dft", "energy_above_hull_meV_per_atom": 0, "band_gap_eV": 2.81, "band_gap_with_spin_orbit_eV": 2.76, "magnetic_order": "antiferromagnetic"}, "notes_on_the_results": {"notes": ["The gap with spin–orbit coupling is HSE06's, less the 0.05 eV that the coupling takes from the gap in r²SCAN+U+rVV10 on this structure.", "The remaining notes are on the crystal's structure and ground state.", "In its magnetic order, a distortion shifts atoms by up to 0.01 Å, which is averaged out in the structure that is given."]}, "run_times": {"this_property": ["HSE06 single point with band energies (12 atoms, 30 k-points, bands at 7 k-points, spin-polarised): 1.9 min on 16 vCPUs (Intel Xeon)."]}}